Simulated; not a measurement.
{"formula": "In2MoO4(TeO3)2", "space_group": "P2_1/c", "property": "point defect", "of": {"defect": "Pr on In's site", "site": ["In", "4e", 0.0312, 0.2079, 0.1863]}, "method": {"name": "DD-RSH-CAM supercell at one k-point, with the atoms held where r²SCAN+rVV10 left them after a search in PBEsol, and corrected for its size, with the 4f electrons of Pr held in the core, as many as Pr³⁺ has", "program": "VASP 6.6.1, with our DFT code for the band gap and the permittivities, and pydefect 0.10.1 for the correction", "known_error": "This sort of defect wasn't checked systematically, but donors' levels deeper than 0.1 eV were 0.4 eV from measured ones on average, and anion vacancies' 0.2 eV; any level at which the 4f shell of Pr gains or loses an electron is missing, and so is any charge that needs one."}, "notes": ["Charges from +2 to −2 were calculated, in a supercell of 120 atoms whose images lie 10.7 Å apart. There, at one mean-value k-point, away from Γ, VASP relaxed 16 defect structures with PBEsol, and then, with r²SCAN+rVV10, the best at each charge that the defect held. A relaxation stops, often at its first step in the second functional, once it is predicted to gain under 4 meV more in the first or 8 meV in the second, and that gain is counted. One that runs out of steps may have up to 50 meV left. The size correction (after Kumagai and Oba) uses a static permittivity of 11.9 to 19.5 by axis. Of two sites it is on the one that is lowest at a charge of 0, by 0.21 eV in PBEsol. Its other charges were started only there, and on another site its levels may differ.", "VASP then ran DD-RSH-CAM on four of the defect's structures and on the perfect cell, with the atoms held. Those are the states that were stable in r²SCAN or might become so, and the hybrid hasn't tested any other charge. The valence-band top is the perfect cell's highest level, moved by r²SCAN's step from its k-point to the true top, and the gap of 4.8 eV is DD-RSH-CAM's by our DFT code. These values leave out spin–orbit coupling, which hardly changes the ground state's gap. DD-RSH-CAM's share of exact exchange falls from 100% at short range to 22% at long range, which is the inverse of the crystal's electronic permittivity, and is half way between at 0.4 Å. Where a band edge is made of d levels whose shell isn't full, DD-RSH-CAM's gap can be far too wide: by 1 to 3 eV in the monoxides from MnO to NiO (Liu et al., 2020, J. Phys.: Condens. Matter 32, 015502). In our tests it is 0.7 eV too wide in TiO₂, whose shell is empty, and in LiCoO₂, whose cobalt has no moment, it is 6.5 eV where HSE06 gives 4.2.", "The 4f electrons of Pr are held in the core, so any band edge, level or trapping that they would bring is left out.", "An electron that might trap itself beside it wasn't sought. This Pr has no valence electron left to give once the defect's charge is 0, so at +2 the further holes are on the host's atoms, some of which may have formed a new bond. Only the nearest neighbours are listed, so longer bonds may be left out.", "The remaining notes are on the crystal's structure and ground state.", "In a wide-gap oxide of Ti, V, Nb, Ta, Mo or W, the gap in r²SCAN+rVV10 is typically 0 to 15% below the measured edge of absorption, by our tests."], "caution": "Some of these results are doubtful; see the notes after them.", "structure": {"cell": {"a": 11.97, "b": 5.342, "c": 16.881, "beta": 131.83}, "sites": [["In", "4e", 0.0312, 0.2079, 0.1863], ["In", "4e", 0.1811, 0.7408, 0.1252], ["Mo", "4e", 0.3304, 0.7303, 0.3924], ["Te", "4e", 0.1879, 0.1945, 0.4657], ["Te", "4e", 0.3923, 0.2346, 0.7649], ["O", "4e", 0.0163, 0.1044, 0.9153], ["O", "4e", 0.0824, 0.0486, 0.3256], ["O", "4e", 0.1023, 0.5926, 0.9791], ["O", "4e", 0.189, 0.5306, 0.3732], ["O", "4e", 0.2067, 0.0759, 0.7186], ["O", "4e", 0.2549, 0.5686, 0.779], ["O", "4e", 0.2757, 0.0848, 0.134], ["O", "4e", 0.393, 0.5825, 0.9989], ["O", "4e", 0.3973, 0.5571, 0.2021], ["O", "4e", 0.48, 0.5783, 0.418]], "relaxed_in": "r²SCAN+rVV10", "starting_structure": "a measured one from the Crystallography Open Database"}, "values": {"host_band_gap_eV": 4.79, "stable_charges": [2, 0], "transition_levels": [{"charges": "+2/0", "above_valence_band_eV": 1.82, "below_conduction_band_eV": 2.97}]}, "ground_state": {"method": "r²SCAN+rVV10", "program": "our DFT code", "energy_above_hull_meV_per_atom": 0, "magnetic_order": "none"}, "notes_on_the_results": {"notes": ["As the Fermi level rises through the gap, the defect's charge goes from +2 to 0. (+2/0) lies 1.82 eV above the valence-band top and 2.97 eV below the conduction-band bottom. It takes more than one electron at once (negative U), and there the charge +1 lies 0.72 eV higher. No negative state was found to be stable in the gap.", "Counting from the valence-band top, the study from r²SCAN+rVV10's energies, in HSE06's gap of 3.9 eV, has (+2/0) at 1.34 eV. That puts (+2/0) 2.58 eV below HSE06's conduction-band bottom.", "At a charge of 0, it has 8 O at 2.33 to 2.67 Å, where In had 7 O at 2.12 to 2.49 Å. At a charge of +2, it has 8 O at 2.36 to 2.55 Å, where In had 7 O at 2.12 to 2.49 Å, and lies 0.3 Å off the site, and one O atom has moved 1.0 Å off its site.", "At a charge of +2, DD-RSH-CAM leaves a force of 2.1 eV/Å, net of any in the perfect cell, on an atom, so that state might gain up to some tenths of an eV by relaxing."]}, "run_times": {"this_property": ["Our DFT code, r²SCAN DFPT permittivity and Born charges with their ground state (60 atoms, 12 k-points, 144-point k-mesh for the field's response in a reduced basis): 9.2 min on one H100 GPU.", "Our DFT code, RPA@r²SCAN dielectric matrix at one q-point with its ground state (60 atoms, 2 k-points, 3,355 empty bands, 100 eV screening cutoff): 8.9 min on 16 vCPUs (Intel Xeon).", "Our DFT code, DD-RSH-CAM single point (60 atoms, 8 k-points): 2.9 min on 32 vCPUs (AMD EPYC).", "Our DFT code, DD-RSH-CAM's screened stand-in single point with band energies (60 atoms, 8 k-points, bands at 2 k-points): 4.0 min on 32 vCPUs (AMD EPYC).", "Our DFT code, r²SCAN single point, 2 runs (60 atoms): 42 s (60 k-points) and 2.1 min (12 k-points) on 16 vCPUs (Intel Xeon).", "Our DFT code, r²SCAN single point with band energies, 4 runs (60 atoms): from 67 s (12 k-points, bands at 37 k-points) to 91 s (12 k-points, bands at 20 k-points) on 16 vCPUs (Intel Xeon), summing to 5.1 min.", "Our DFT code, HSE06 single point with band energies (60 atoms, 8 k-points, bands at 1 k-point): 3.9 min on 32 vCPUs (Intel Xeon).", "Our DFT code, r²SCAN DFPT Γ-point phonons, permittivity and Born charges with their ground state (60 atoms, 12 k-points, 144-point k-mesh for the field's response in a reduced basis): 2.1 h on 32 vCPUs (Intel Xeon).", "pydefect, finite-size charge corrections, 25 runs: 2 to 9 s each on 4 vCPUs (Intel Xeon), summing to 80 s.", "Its runs, timed or not, include those on the perfect crystal, and the semilocal search for the defect's structures."]}}